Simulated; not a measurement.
{"formula": "CoRuO4", "space_group": "P2_1/c", "property": "relaxed structure and formation energy", "method": {"name": "r²SCAN+U (U = 2.3 eV on Co)", "program": "dft", "known_error": "On oxides and halides with a U in our tests, it missed measured formation enthalpies by 0.03 eV per atom and volumes by 1% on average. Its competing phases and elements may have used any of our builds. Put on one zero, their energies agreed within 0.13 meV per atom in nine of ten, but about one magnetic run in fifty ended in another state."}, "notes": ["A learned potential took the relaxation's first steps, and DFT finished it. No distortion of lower symmetry was looked for, except any that an order of spins or orbitals brings, so the crystal may be unstable against one.", "The hull is built from a list of measured and predicted phases of these elements, in the same method. Most of those were relaxed by a learned potential and then loosely by DFT, which in a few left the potential's cell as it was.", "The energies of the metals with a U, and of O₂, F₂ and Cl₂, each have a shift that is fitted to measured formation enthalpies.", "A label such as O1 counts that element's sites, in the structure's order.", "The formation energy is relative to Co's fitted energy, hcp Ru and O₂'s fitted energy.", "Its gap is called direct or indirect in the zone of the magnetic cell, which is twice as large as the crystal's primitive cell and folds its bands.", "The calculation leaves out spin–orbit coupling, which is strong on Ru, and can change or remove the moments, and with them the order and any gap.", "r²SCAN+U can choose the wrong magnetic order, or give one to a crystal that really has none."], "caution": "Some of these results are doubtful; see the notes after them.", "structure": {"cell": {"a": 5.414, "b": 4.484, "c": 5.472, "beta": 112.1}, "sites": [["Co", "2a", 0, 0, 0], ["Ru", "2d", 0.5, 0, 0.5], ["O", "4e", 0.1641, 0.202, 0.3649], ["O", "4e", 0.3489, 0.71, 0.6665]], "relaxed_in": "r²SCAN+U (U = 2.3 eV on Co)", "before_relaxation": {"source": "a calculated one from the Alexandria database", "space_group": "P2_1/c", "cell": {"a": 5.481, "b": 4.482, "c": 5.519, "beta": 111.84}, "sites": [["Co", "2a", 0, 0, 0], ["Ru", "2d", 0.5, 0, 0.5], ["O", "4e", 0.1647, 0.1981, 0.3564], ["O", "4e", 0.3492, 0.7163, 0.6663]]}}, "values": {"formation_energy_eV_per_atom": -1.147, "energy_above_hull_meV_per_atom": 38, "band_gap_eV": 0.36, "gap_is_direct": false, "least_direct_gap_eV": 0.5, "density_g_per_cm3": 6.04, "volume_Å3_per_atom": 10.26, "magnetic_order": "antiferromagnetic", "kind_of_order_is_decided_in_this_method": false, "net_moment_μB_per_formula_unit": 0.0, "dimensions_of_bonding": 3, "is_polar": false, "nearest_neighbours_Å": {"Co–O": 1.9, "Ru–O": 1.91}, "neighbours": {"Co": "6 O (2 at 1.90, 2 at 2.00 and 2 at 2.06 Å) [CoO₆ octahedron, angles 77 to 103°]", "Ru": "6 O (2 at 1.91 and 4 at 1.94 Å) [RuO₆ octahedron, angles 82 to 98°]", "O1": "2 Co at 1.90 and 2.06 Å and 1 Ru at 1.91 Å", "O2": "2 Ru at 1.94 Å and 1 Co at 2.00 Å"}, "shortest_distances_of_other_pairs_Å": {"Co–Ru": 3.04, "Co–Co": 3.54, "Ru–Ru": 3.54}, "lowest_mixture_of_other_formulas": [{"formula": "CoRu2O6", "space_group": "P4_2/mnm", "share_of_atoms": 0.75, "formation_energy_eV_per_atom": -1.24, "structure_is_by_analogy": true}, {"formula": "Co3O4", "space_group": "Fd-3m", "share_of_atoms": 0.194, "formation_energy_eV_per_atom": -1.309, "structure_is_from": "the Materials Project"}, {"formula": "O2", "share_of_atoms": 0.056}], "energy_above_that_mixture_meV_per_atom": 38}, "notes_on_the_results": {"notes": ["Through its 6 O, Co shares edges with 2 Ru, and corners with 4 Co (Co–O–Co 126°) and 4 Ru. Through its 6 O, Ru shares edges with 2 Co, and corners with 4 Co and 4 Ru (Ru–O–Ru 132°).", "Another structure of this formula, one from our own calculations in space group Cmmm, lies 8 meV per atom below the crystal. That structure has a formation energy of −1.155 eV per atom and 9.5 Å³ per atom, and is listed with 6 atoms in its primitive cell. On its own mesh of k-points, that structure's gap is zero in r²SCAN+U (a full calculation may find another magnetic order, and a gap that differs by about 1 eV).", "In its magnetic order, a distortion shifts atoms by up to 0.04 Å, which is averaged out in the structure that is given. Before that averaging, Co has 6 O at 1.86 to 2.07 Å; Ru has 6 O at 1.89 to 1.95 Å.", "Occupations of the d shells' natural orbitals, out of 1 for each spin, with U = 2.3 eV on Co: Co, majority 1.00, 0.99 × 2, 0.98, 0.96 and minority 0.99, 0.39, 0.23, 0.20, 0.16.", "The electrons with a U may settle in several states, and this is the lowest that a search found in this cell.", "The crystal has moments on Ru, which has no U, and in our tests on such compounds the gap in r²SCAN+U was typically a third of HSE06's."]}, "run_times": {"relaxation_and_ground_state": ["The learned potential PET-OMat, first guess at the structure, which DFT may not use (12 atoms): 10 s on 4 vCPUs (AMD EPYC).", "r²SCAN+U single point, 2 runs (12 atoms, 72 k-points, spin-polarised): 46 to 54 s each on 4 vCPUs (AMD EPYC).", "r²SCAN+U single point, 7 runs (spin-polarised, light settings): from 24 s (12 atoms, 216 k-points) to 5.1 min (24 atoms, 120 k-points) on 16 vCPUs (AMD EPYC), summing to 15 min.", "r²SCAN+U search for the lowest filling of the orbitals, 6 runs (spin-polarised, light settings): from 44 s (24 atoms, 12 k-points) to 5.2 min (12 atoms, 24 k-points) on 4 vCPUs (AMD EPYC), summing to 10 min.", "r²SCAN+U single point, 12 runs: from 10 s (12 atoms, 240 k-points, light settings) to 31 s (12 atoms, 72 k-points, spin-polarised) on 4 vCPUs (AMD EPYC), summing to 3.5 min.", "r²SCAN+U single point, 42 runs (spin-polarised): from 9 s (12 atoms, 240 k-points, light settings) to 1.8 min (24 atoms, 120 k-points, light settings) on 16 vCPUs, summing to 17 min.", "r²SCAN+U relaxation, 14 runs (spin-polarised): from 16 s (12 atoms, 288 k-points, 5 steps) to 1.9 min (24 atoms, 180 k-points, 9 steps) on 16 vCPUs (AMD EPYC), summing to 11 min.", "r²SCAN+U relaxation (12 atoms, 288 k-points, spin-polarised, 8 steps): 2.9 min on 16 vCPUs (AMD EPYC).", "r²SCAN+U single point with band energies, 3 runs (24 atoms, 168 k-points, spin-polarised): from 32 s (bands at 15 k-points) to 76 s (bands at 154 k-points) on 16 vCPUs (AMD EPYC), summing to 2.8 min.", "Together these used 14 vCPU-hours."]}}